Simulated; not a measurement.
{"formula": "ThSiTe", "space_group": "I4/mmm", "property": "phonon-limited electrical resistivity", "method": {"name": "An attempt at harmonic phonons and their coupling to the electrons by linear response in r²SCAN, without spin–orbit coupling", "program": "dft", "known_error": "In our tests, several metals that have been made had an imaginary phonon in PBEsol, and of the 48 that didn't, three had one in r²SCAN."}, "notes": ["The second relaxation and the linear response have no dispersion forces.", "The remaining notes are on the crystal's structure and ground state.", "A real form can lie above another if it is made at high pressure or temperature. DFT can also misrank two forms, as r²SCAN puts rutile above anatase, and hcp Co above bcc."], "caution": "The crystal's structure or ground state is in some doubt; see the notes after the results.", "values": {"resistivity_300K_microohm_cm": null}, "structure": {"cell": {"a": 4.155, "c": 18.462}, "sites": [["Th", "4e", 0, 0, 0.1206], ["Si", "4c", 0, 0.5, 0], ["Te", "4e", 0, 0, 0.3109]], "relaxed_in": "r²SCAN+rVV10", "starting_structure": "a calculated one from the Materials Project"}, "ground_state": {"method": "r²SCAN+rVV10", "program": "dft", "energy_above_hull_meV_per_atom": 30, "magnetic_order": "none"}, "notes_on_the_results": {"notes": ["No value is given. In r²SCAN it has an imaginary harmonic phonon, of 24.2i meV at Γ. The crystal may distort, or be held by its atoms' own motion, or the functional may be wrong. Over the two modes of that frequency, Si has 100% of the atoms' mean square displacement. That displacement is 100% in the plane of a and b. Of the mean square motion between Si and its nearest neighbours (Si and Th), 41% is along the bonds and the rest across them. For the linear response, the crystal was first relaxed again in r²SCAN, where its volume is 1.3% larger. Spin–orbit coupling is left out, which may matter with Th.", "The remaining notes are on the crystal's structure and ground state.", "The crystal lies 30 meV per atom above another structure of this formula, one from our own calculations in space group Imm2."]}, "run_times": {"this_property": ["r²SCAN single point, 2 runs (6 atoms): 3 s (64 k-points) and 8 s (576 k-points) on 4 vCPUs.", "r²SCAN relaxation, 2 runs (6 atoms): 11 s (243 k-points, 6 steps) and 34 s (576 k-points, 5 steps) on 4 vCPUs (Intel Xeon).", "r²SCAN DFPT electron–phonon coupling with its ground state, Boltzmann resistivity and Eliashberg equations, stopped early after an imaginary phonon (6 atoms, 243 k-points, 9-point q-mesh): 2.0 min on 16 vCPUs (AMD EPYC).", "Together these used 36 vCPU-minutes."]}}